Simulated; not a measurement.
{"formula": "CaMgVO4F", "space_group": "C2/c", "property": "quasiparticle band gap", "method": {"name": "G₀W₀ from r²SCAN with the DFT code's correction for the incomplete basis, without phonons or spin–orbit coupling", "program": "The DFT code, with the basis correction from", "known_error": "In our tests on 28 compounds of Ti, V or Cr, G₀W₀ from r²SCAN with the basis correction and the self-energy's diagonal alone missed 9 measured band gaps by 0.3 eV on average (by 6% in the median) and by 0.9 at worst, and was too wide in 7 and too narrow in 2. It lay from 0.27 eV below to 2.61 eV above the 19 measured optical gaps, which excitons can lower, and differed from them by 32% in the median. Spin–orbit coupling was included in 24 of those tests."}, "notes": ["Excitons absorb light below this gap: by some tens of meV in a covalent semiconductor, by up to several tenths of an eV in an oxide, and by 1 to 4 eV where molecular ions or separate groups, such as NO₂⁻ or VO₄³⁻, hold them.", "Coordinates of k are in the reciprocal axes of the conventional cell."], "values": {"band_gap_eV": 6.35, "gap_type": "indirect, but nearly direct", "valence_top_at": "Γ", "conduction_bottom_at": "zone-boundary point k = (0, 1, 0)", "least_direct_gap_eV": 6.37, "least_direct_gap_at": "Γ", "numerical_error_eV": 0.25, "quasiparticle_weight_at_valence_top": 0.76, "quasiparticle_weight_at_conduction_bottom": 0.76, "gap_between_the_same_states_in_r²SCAN_eV": 4.23, "gap_between_the_same_states_with_bare_exchange_eV": 16.8}, "structure": {"cell": {"a": 6.757, "b": 8.973, "c": 7.105, "beta": 113.65}, "sites": [["Ca", "4e", 0, 0.331, 0.25], ["Mg", "4a", 0, 0, 0], ["V", "4e", 0, 0.6793, 0.25], ["O", "8f", 0.115, 0.2136, 0.6196], ["O", "8f", 0.1809, 0.4389, 0.9194], ["F", "4e", 0, 0.0807, 0.25]], "relaxed_in": "r²SCAN", "starting_structure": "a calculated one from the Open Quantum Materials Database"}, "ground_state": {"method": "r²SCAN", "program": "dft", "energy_above_hull_meV_per_atom": 0, "band_gap_eV": 4.23, "magnetic_order": "none"}, "notes_on_the_results": {"notes": ["Other k-points, in another valley or along a flat band, lie so near an edge in energy that whether the gap is direct is too close to tell. Taken at face value, the valence band is 0.01 eV lower at a point near k = (0.17, 0, −0.33) than at Γ, and the conduction band is 0.02 eV higher at Γ than at the zone-boundary point k = (0, 1, 0).", "On 40 k-points, with the screening and the empty bands cut off at 100 eV, G₀W₀'s gap is an unconverged 6.73 eV between the final edge states. Extrapolating the mesh, from 16 and 40 points, changes that by 0.00 eV. The DFT code's own correction for the incomplete basis, taken from two further runs on that finer mesh, one without it and one with it and with the program's own choice of bands and screening cutoff, changes it by −0.38 eV. The numerical error is about ±0.25 eV, mostly from the basis. The basis's share of that error isn't measured for this crystal, but is taken as 40% of the correction, and at least 0.25 eV.", "The compact d levels of V converge very slowly with the basis in GW, so where they form a band edge, the gap rests on the DFT code's correction for that basis, and may be off by a few tenths of an eV. Its accuracy isn't established for V, where the error may be larger.", "As is usual, this G₀W₀ takes only the self-energy's diagonal, and linearises the quasiparticle equation. The weights Z are from the runs without the basis correction.", "The DFT code gives the quasiparticle levels and their correction for the basis, and our own scripts extrapolate them in k-points and interpolate them onto a denser mesh of k-points."]}, "run_times": {"this_property": ["G₀W₀@r²SCAN quasiparticle energies with their ground state (16 atoms, 16 k-points, 512 bands, 100 eV screening cutoff): 51 s on 4 vCPUs (Intel Xeon).", "G₀W₀@r²SCAN quasiparticle energies with their ground state (16 atoms, 40 k-points, 512 bands, 100 eV screening cutoff): 44 s on 16 vCPUs (Intel Xeon).", "r²SCAN single point with band energies (16 atoms, 48 k-points, bands at 15 k-points): 10 s on 4 vCPUs (Intel Xeon).", "G₀W₀@r²SCAN quasiparticle energies without the basis correction, with their ground state (16 atoms, 40 k-points, 512 bands, 100 eV screening cutoff): 62 s on 4 vCPUs (Intel Xeon).", "G₀W₀@r²SCAN quasiparticle energies with the basis correction, with their ground state (16 atoms, 40 k-points, 350 bands, 100 eV screening cutoff): 81 s on 4 vCPUs (Intel Xeon).", "Together these used 25 vCPU-minutes."]}}